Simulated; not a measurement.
{"material": "amorphous Ge₁₅Sb₁₀Te₇₅", "family": "selector and phase-change alloys", "design": {"base": "Te", "second": "Sb", "second_percent": 10, "third": "Ge", "third_percent": 15, "fourth": null, "fourth_percent": 0}, "nominal_atomic_percent": {"Ge": 15.0, "Sb": 10.0, "Te": 75.0}, "method": "One cell of this glass, which learned potentials quenched from the melt and DFT then relaxed. One cell's values scatter about the glass's. The melts were cooled under a load, which was chosen to bring six trial glasses near their measured densities. So fast a quench leaves more disorder than a real glass has, and the composition may really crystallise or unmix. VASP then calculated the cells in r²SCAN+rVV10 at one k-point, without spin. A cell counts as relaxed if no force is over 0.15 eV/Å. A learned potential proposes how the ions follow a strain or a field, and directions in which it slides are pinned. That can leave one cell's modulus a fifth too high. The moduli are Voigt's averages, an upper bound. Neighbours are counted within 0.4 Å of the sum of their covalent radii but not across four-membered rings, and their means are over the atoms. The mean bond length averages each kind of bond's median. The formation energy is from the elements' crystals and molecules, whose runs had their own cutoff and k-meshes, with no correction. The electrons' responses are plain r²SCAN's. The spectrum is of independent electrons on a finer mesh, with the empty bands raised by HSE06's shift. Tauc's line is fitted where α is 100,000 to 400,000 per cm. The index is at 1550 nm, from that spectrum alone. The index leaves out the defects' absorption, below the Tauc gap or under 0.25 eV in r²SCAN. A nearly gapless cell's index can be a fifth from the others'.", "check_against_measurements": {"summary": "Against measurements on chalcogenide films and glasses, this method's mean error, and its root-mean-square error in a change, were: density 3% low and 4% (32 cases, and 1 with no value); Young's modulus 14% low and 20% (32 cases); index 7% high and 11% (18 cases); dielectric constant κ 4% high and 24% (8 cases, and 2 with no value); Tauc gap 22% low and 29% (27 cases). Over amorphous materials of all sorts, they were 1% high and 2% for 50 bond lengths, and 1% high and 13% for 53 coordination numbers. Between like materials the Tauc gap did no better than predicting no change. There were too few cases to judge dielectric constant κ. No formation energy or thermal conductivity was compared.", "properties": {"density": {"bar": "met", "least_change_taken_as_resolved": "10%"}, "Young's modulus": {"bar": "missed, with an error in a change of 20%, against a bar of 13% and 44% for predicting no change", "least_change_taken_as_resolved": "22%"}, "refractive index": {"bar": "missed, with an error in a change of 11%, against a bar of 3.5% and 22% for predicting no change", "least_change_taken_as_resolved": "13%"}, "mean bond length": {"bar": "missed, with an error in a change of 2.7% among films, against a bar of 2% and 22% for predicting no change", "least_change_taken_as_resolved": "4%"}, "mean coordination number": {"bar": "missed, with an error in a change of 13% (15% among films), against a bar of 10% and 69% for predicting no change", "least_change_taken_as_resolved": "17%"}}, "failed": {"Tauc gap, between like materials": "an error in a change of 29%, against a bar of 9% and 24% for predicting no change"}}, "atoms_in_the_cell": {"Ge": 15, "Sb": 10, "Te": 75}, "density_g_per_cm3": 5.654, "youngs_modulus_gpa": 21.238, "mean_coordination": 2.64, "mean_bond_length_angstrom": 2.794, "formation_energy_ev_per_atom": 0.061, "refractive_index": 4.767, "tauc_gap_ev": 0.534, "bulk_modulus_gpa": 17.666, "shear_modulus_gpa": 8.171, "hse06_gap_between_levels_at_gamma_ev": 0.251, "failures": ["It gave no response to a field. Its gap in r²SCAN is under 0.25 eV, which is too narrow for a finite field."], "structure_from_the_learned_potential": {"cubic_cell_side_angstrom": 15.014, "positions_angstrom": {"Ge": [[5.478, 3.894, 10.48], [8.073, 7.226, 13.018], [1.949, 2.822, 2.91], [2.364, 6.171, 12.156], [2.796, 14.165, 13.359], [7.256, 10.424, 6.394], [8.651, 1.277, 5.364], [1.375, 9.707, 11.163], [14.259, 14.634, 13.66], [4.48, 6.112, 4.493], [13.546, 8.971, 2.565], [3.559, 1.939, 8.694], [5.339, 2.456, 4.363], [9.78, 8.427, 4.844], [5.533, 9.842, 13.503]], "Sb": [[8.253, 8.683, 9.343], [2.884, 2.551, 13.941], [0.244, 2.021, 6.069], [14.115, 6.075, 14.171], [14.072, 6.597, 9.945], [5.672, 13.62, 7.963], [0.759, 13.954, 8.808], [8.213, 5.05, 4.065], [13.332, 7.246, 5.913], [9.513, 14.694, 11.222]], "Te": [[0.408, 10.553, 5.203], [7.435, 3.378, 6.325], [1.134, 0.232, 0.323], [0.342, 10.576, 8.785], [13.106, 8.904, 8.517], [10.332, 14.954, 1.004], [2.679, 4.04, 5.091], [3.971, 4.478, 8.418], [11.927, 5.031, 2.518], [0.458, 10.663, 2.194], [6.209, 14.286, 13.493], [0.42, 4.427, 12.222], [5.989, 10.376, 8.674], [14.087, 8.453, 12.135], [5.186, 1.289, 10.618], [14.409, 6.538, 3.028], [5.785, 4.693, 2.598], [8.804, 14.513, 7.275], [10.686, 6.179, 6.09], [2.196, 4.455, 0.897], [10.854, 6.57, 9.407], [10.535, 12.295, 13.42], [14.519, 2.027, 3.323], [12.095, 9.184, 0.446], [12.247, 3.348, 8.395], [3.585, 9.034, 6.991], [12.65, 13.253, 0.295], [9.707, 10.207, 7.235], [8.15, 9.52, 14.427], [6.603, 12.663, 5.248], [7.89, 4.866, 10.181], [14.43, 4.788, 7.299], [10.407, 1.722, 13.032], [10.479, 13.637, 3.467], [7.315, 12.874, 0.745], [1.071, 1.71, 9.386], [7.345, 2.761, 13.332], [8.132, 5.106, 14.639], [10.534, 7.765, 11.999], [12.282, 9.851, 4.644], [8.798, 11.392, 11.13], [6.882, 8.127, 5.144], [14.296, 10.779, 14.506], [4.556, 4.843, 12.817], [4.264, 0.616, 6.537], [12.197, 11.546, 11.301], [12.745, 0.905, 6.989], [4.619, 7.652, 0.344], [11.886, 13.946, 9.922], [2.154, 7.976, 14.025], [2.068, 7.386, 9.837], [3.221, 12.85, 9.556], [3.132, 11.716, 14.525], [11.534, 5.345, 13.382], [3.573, 0.786, 2.669], [4.766, 12.041, 1.693], [9.763, 7.213, 2.084], [7.244, 8.691, 1.951], [6.014, 7.916, 11.544], [1.315, 14.267, 5.89], [3.108, 7.745, 2.903], [0.611, 13.117, 12.023], [1.564, 7.693, 5.54], [7.169, 0.574, 3.394], [3.194, 11.332, 5.495], [8.858, 11.421, 3.054], [6.166, 12.116, 11.684], [12.896, 3.489, 0.258], [9.332, 1.606, 9.095], [13.198, 1.694, 12.477], [13.866, 13.138, 5.252], [7.117, 6.48, 7.911], [5.285, 1.737, 0.377], [9.526, 3.134, 2.394], [11.063, 2.033, 4.618]]}}, "structure_relaxed_by_dft": {"cubic_cell_side_angstrom": 15.166, "positions_angstrom": {"Ge": [[5.632, 3.891, 10.56], [8.257, 7.196, 13.168], [1.927, 2.839, 2.948], [2.459, 6.161, 12.182], [2.757, 14.349, 13.482], [7.351, 10.48, 6.457], [8.723, 1.21, 5.429], [1.59, 9.742, 11.278], [14.317, 14.862, 13.741], [4.494, 6.145, 4.515], [13.594, 9.179, 2.603], [3.667, 1.984, 8.743], [5.408, 2.368, 4.401], [9.884, 8.533, 4.904], [5.569, 9.713, 13.798]], "Sb": [[8.404, 8.812, 9.513], [2.691, 2.52, 14.071], [0.114, 2.121, 6.152], [14.341, 6.05, 14.36], [14.258, 6.857, 10.006], [5.661, 13.708, 8.06], [0.754, 14.162, 9.112], [8.28, 5.043, 4.098], [13.406, 7.311, 5.985], [9.683, 14.861, 11.275]], "Te": [[0.247, 10.812, 5.234], [7.527, 3.307, 6.382], [1.035, 0.311, 0.292], [0.6, 10.731, 8.881], [13.39, 9.241, 8.684], [10.367, 15.106, 0.984], [2.56, 4.116, 5.11], [4.282, 4.494, 8.398], [12.105, 4.944, 2.61], [0.357, 10.888, 2.191], [6.279, 14.348, 13.449], [0.412, 4.477, 12.307], [6.08, 10.355, 8.738], [14.405, 8.592, 12.349], [5.295, 1.281, 10.661], [14.464, 6.709, 3.154], [5.851, 4.648, 2.654], [8.846, 14.6, 7.37], [10.827, 6.247, 6.117], [2.165, 4.469, 0.932], [11.117, 6.74, 9.621], [10.463, 12.4, 13.432], [14.713, 1.846, 3.356], [12.14, 9.352, 0.466], [12.231, 3.492, 8.586], [3.562, 9.47, 6.823], [12.667, 13.432, 0.143], [9.819, 10.285, 7.301], [8.214, 9.468, 14.599], [6.663, 12.73, 5.304], [8.082, 4.872, 10.352], [14.475, 4.859, 7.472], [10.502, 1.837, 13.077], [10.689, 13.544, 3.277], [7.356, 13.046, 0.526], [1.179, 1.821, 9.486], [7.522, 2.767, 13.447], [8.258, 5.086, 14.811], [10.714, 7.878, 12.182], [12.426, 10.013, 4.776], [8.832, 11.581, 11.102], [7.004, 8.174, 5.167], [14.344, 10.876, 14.641], [4.616, 4.763, 12.879], [4.303, 0.558, 6.609], [12.141, 11.556, 11.358], [12.738, 1.077, 7.17], [4.741, 7.45, 0.283], [12.095, 14.039, 10.048], [2.315, 7.966, 14.104], [2.199, 7.425, 9.859], [3.289, 13.146, 9.831], [3.099, 11.913, 14.611], [11.703, 5.467, 13.677], [3.603, 0.775, 2.616], [4.842, 12.179, 1.56], [9.857, 7.266, 2.15], [7.39, 8.713, 2.087], [6.216, 7.974, 11.711], [1.204, 14.501, 6.128], [3.28, 7.866, 2.842], [0.547, 13.257, 12.193], [1.68, 7.954, 5.384], [7.219, 0.48, 3.461], [3.054, 11.793, 5.454], [8.723, 11.597, 3.175], [6.153, 12.058, 11.85], [13.063, 3.528, 0.289], [9.396, 1.585, 9.12], [13.322, 1.784, 12.542], [13.925, 13.26, 5.626], [7.384, 6.456, 8.12], [5.089, 1.689, 0.37], [9.634, 3.119, 2.465], [11.131, 2.018, 4.717]]}}, "run_times": ["melt and quench on a learned NEP in LAMMPS, and an anneal on PET-MAD-S 1.6, 6 runs (100 atoms): 997 to 1,146 s each on 4 vCPUs (AMD EPYC).", "r²SCAN+rVV10 relaxation in VASP, 6 runs (100 atoms): 805 to 3,038 s each on 16 vCPUs (AMD EPYC).", "a step, with no result, 4 runs: 75 to 145 s each on 16 vCPUs (AMD EPYC, Intel Xeon).", "r²SCAN+rVV10 elastic constants in VASP, 6 runs (100 atoms): 1,073 to 1,775 s each on 16 vCPUs (AMD EPYC, Intel Xeon).", "HSE06 levels in VASP, 4 runs (100 atoms): 260 to 414 s each on 16 vCPUs (AMD EPYC).", "r²SCAN optical spectrum in VASP, 4 runs (100 atoms): 587 to 1,019 s each on 16 vCPUs (AMD EPYC, Intel Xeon)."]}